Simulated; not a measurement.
{"formula": "HfAuZn2", "space_group": "Cmcm", "property": "Mössbauer parameters", "of": {"nucleus": "197Au"}, "method": {"name": "r²SCAN", "program": "dft", "known_error": "Those of linear gold(I) were 11 to 38% too small, and those of square-planar gold(III) up to 1.9 mm/s off, most of all where the measured one is near zero."}, "notes": ["Spin–orbit coupling is left out, which can move the gradients at and beside Hf and Au. In our tests it moved some heavy elements' by next to nothing, and Bi's in Bi₂Se₃ by over half.", "The line was fitted to shifts from −1.47 to +2.45 mm/s, so one outside that range may be further off."], "structure": {"cell": {"a": 4.255, "b": 9.806, "c": 6.395}, "sites": [["Hf", "4c", 0, 0.0825, 0.25], ["Au", "4c", 0, 0.7927, 0.25], ["Zn", "8f", 0, 0.3805, 0.0528]], "relaxed_in": "r²SCAN", "starting_structure": "a calculated one from the Alexandria database"}, "values": {"sites": {"Au": {"isomer_shift_mm_per_s": null, "quadrupole_splitting_mm_per_s": 1.51, "Vzz_1e21_V_per_m2": 13.1, "asymmetry": 0.75, "Vzz_axis": "along c"}}}, "ground_state": {"method": "r²SCAN", "program": "dft", "energy_above_hull_meV_per_atom": 21, "magnetic_order": "none"}, "notes_on_the_results": {"notes": ["The parameters are for atoms at rest. Velocities are for the γ ray of 77.3 keV. The splitting has the sign of eQVzz, for the ground level's tabulated quadrupole moment Q of +547 mb (Stone, IAEA, INDC(NDS)-0833, 2021).", "At Au the isomer shift comes out as +4.28 mm/s.", "By Löwdin's projections in the DFT code, Au's d orbitals hold 9.61 electrons, and dxy + dx²−y² − (dxz + dyz)/2 − dz² is −0.05, with z along the axis of Vzz. These counts move charge from anions to cations, so they compare only between sites with like neighbours, and to about 0.03 electron. A positive imbalance makes Vzz more positive, but uneven p orbitals, which aren't counted, often outweigh it.", "The isomer shift is against a source in Pt, from the density at the nucleus by a straight line that is fitted to the measured shifts of 12 sites. It misses those by nearly a fifth of their range, so the shift isn't given as a value."]}, "run_times": {"this_property": ["r²SCAN single point with electric field gradients (8 atoms, 3,000 k-points): 94 s on 4 vCPUs (Intel Xeon).", "r²SCAN single point with electric field gradients on a coarser k-mesh as a check (8 atoms, 1,350 k-points): 87 s on 4 vCPUs (Intel Xeon).", "r²SCAN single point (8 atoms, 648 k-points): 34 s on 4 vCPUs (AMD EPYC).", "Together these used 14 vCPU-minutes."]}}